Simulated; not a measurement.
{"formula": "BaPtN", "space_group": "P4_2/mmc", "property": "band gap", "method": {"name": "HSE06, without phonons or spin–orbit coupling, but for the values that name the coupling", "program": "dft", "known_error": "In our tests HSE06 closed several narrow gaps, of up to 0.3 eV, and an optical one of 0.75 eV. A zero can also be false where the real crystal has a lower symmetry."}, "notes": ["The calculation keeps the crystal's symmetry, so it could miss a gap that needs orbitals or charges to order, or atoms to pair."], "structure": {"cell": {"a": 3.859, "c": 8.452}, "sites": [["Ba", "2e", 0, 0, 0.25], ["Pt", "2b", 0.5, 0.5, 0], ["N", "2c", 0, 0.5, 0]], "relaxed_in": "r²SCAN", "starting_structure": "a calculated one from the Alexandria database"}, "values": {"band_gap_eV": 0.0, "band_gap_with_spin_orbit_eV": 0.0}, "ground_state": {"method": "r²SCAN", "program": "dft", "energy_above_hull_meV_per_atom": 0, "band_gap_eV": 0.0, "band_gap_with_spin_orbit_eV": 0.0, "magnetic_order": "none"}, "notes_on_the_results": {"notes": ["When HSE06 is made self-consistent with spin–orbit coupling, there is still no gap."]}, "run_times": {"this_property": ["HSE06 single point with band energies (6 atoms, 128 k-points, bands at 3 k-points): 15 s on 16 vCPUs (AMD EPYC).", "HSE06 single point (6 atoms, 128 k-points): 13 s on 16 vCPUs (AMD EPYC).", "r²SCAN+SOC single point with band energies (6 atoms, 216 k-points, with a search for the band edges over many further k-points): 9 s on 16 vCPUs (AMD EPYC).", "HSE06+SOC single point (6 atoms, 128 k-points): 79 s on 16 vCPUs (AMD EPYC).", "Together these used 31 vCPU-minutes."]}}